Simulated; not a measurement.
{"material": "amorphous Al₀.₉Mg₀.₁O₀.₈₈N₀.₃₈ on GaN", "family": "amorphous insulators on GaN and silicon carbide", "design": {"channel": "GaN", "host": "Al", "guest": "Mg", "share": 0.1, "nitrogen": 0.3}, "what": "one periodic stack of amorphous Al₀.₉Mg₀.₁O₀.₈₈N₀.₃₈ and GaN(0001), with two interfaces", "formula": "Al55Ga120Mg6H18N145O60", "method": "Quenched from the melt with the learned potential PET-MAD, and partly relaxed in r²SCAN with the channel's inner planes held. The barriers use this stack's line-up, HSE06 edges for the channel, and dielectric-dependent PBE0 edges for the vibrating glass. The channel is two mirrored halves, whose backs are capped with hydrogen and face each other across a gap.", "check_against_measurements": {"summary": "Barriers for holes were compared with 18 photoemission values from three groups, mostly of simple oxides on GaN. A change of insulator within one group's values was 0.63 eV off, against 1.03 eV for predicting no change, but among the metal oxides alone it was hardly better than predicting no change. Barriers for electrons failed the same check (1.6 eV off, no better than no change), and oxynitrides, the interface's own dipole and the other properties are unchecked.", "properties": {"barrier for holes": {"bar": "missed, with an error in a change of 0.63 eV, where 0.5 was allowed and predicting no change gives 1.03", "least_change_taken_as_resolved": "0.65 eV"}}, "failed": {"barrier for electrons": "an error in a change of 1.63 eV, against a bar of 0.50 and 1.60 for predicting no change"}}, "known_limit": "Against 12 measured cases on GaN and SiC, ten of this method's conduction edges were within about 0.8 eV, as often high as low. MgO's was about 3 eV too low, and that of an oxide of Al and Ti 1.5 eV too high. So a change in the barrier for electrons between insulators was no better than predicting none.", "caveats": ["By our own rule, a cell is partly crystallised if its cations' strongest Bragg peak is over half a perfect crystal's. Glassy ones have 0.15 to 0.4 of it, and some lie between.", "The hybrid's gaps of these glasses can miss those of real films by about 2 eV either way. Silica's is 9.9 eV against a measured 8.9 (Afanas'ev and Stesmans, 2000), and MgO's barriers on GaN are 2.3 eV for holes and 0.1 for electrons, against a measured 1.2 and 2.8 (Supardan and colleagues, 2019)."], "against_photoemission": "This very pair wasn't compared. In the check's Al₂O₃ on GaN, the insulator's conduction edge over the channel's valence edge is 0.13 eV above the median of 3 series of measurements (whose values span 0.8 eV), and the barrier for holes is within 0.1 eV of the median of 2 series of measurements (whose values span 0.8 eV). Nitrogen moves the valence edge, and this design may miss by another amount.", "quench_ps": 13.8, "partly_crystallised": false, "strongest_bragg_peak_of_the_cations": 0.35, "barriers_ev": {"electrons": 3.045, "holes": -0.697}, "r2scan_gap_at_one_k_point_ev": 0.092, "largest_force_left_ev_angstrom": 0.065, "structure_from_learned_potential": {"lattice_angstrom": [[9.567, 5.524, 0.0], [-9.567, 5.524, 0.0], [0.0, 0.0, 48.016]], "sites_fractional": [["Ga", 0.0079, 0.5079, 0.5834], ["Ga", 0.1648, 0.8341, 0.5826], ["Ga", 0.0054, 0.0032, 0.5843], ["Ga", 0.176, 0.3403, 0.5845], ["Ga", 0.3401, 0.6772, 0.5834], ["Ga", 0.3383, 0.1697, 0.5775], ["Ga", 0.5073, 0.5068, 0.5904], ["Ga", 0.6692, 0.8395, 0.5848], ["Ga", 0.5068, 0.009, 0.586], ["Ga", 0.675, 0.336, 0.584], ["Ga", 0.8318, 0.6715, 0.5867], ["Ga", 0.8403, 0.1721, 0.582], ["N", 0.1716, 0.6717, 0.5699], ["N", 0.3344, 0.0011, 0.571], ["N", 0.1722, 0.1727, 0.5709], ["N", 0.3429, 0.5072, 0.5732], ["N", 0.5051, 0.8421, 0.5704], ["N", 0.506, 0.3396, 0.5727], ["N", 0.6653, 0.6682, 0.5721], ["N", 0.8385, 0.0037, 0.5704], ["N", 0.6735, 0.1726, 0.5702], ["N", 0.8388, 0.5067, 0.5721], ["N", 0.9985, 0.8338, 0.5704], ["N", 0.0094, 0.3408, 0.5709], ["Ga", 0.1674, 0.6669, 0.5296], ["Ga", 0.3338, 0.9982, 0.5295], ["Ga", 0.1652, 0.1669, 0.5294], ["Ga", 0.3359, 0.5015, 0.5312], ["Ga", 0.5013, 0.8347, 0.5303], ["Ga", 0.5029, 0.3371, 0.5302], ["Ga", 0.6664, 0.6668, 0.5312], ["Ga", 0.8331, 0.9994, 0.5301], ["Ga", 0.6671, 0.1668, 0.5299], ["Ga", 0.8346, 0.5019, 0.5307], ["Ga", 0.9987, 0.8326, 0.5301], ["Ga", 0.0013, 0.3345, 0.5299], ["N", 0.0, 0.5, 0.5169], ["N", 0.1667, 0.8333, 0.5169], ["N", 0.0, 0.0, 0.5169], ["N", 0.1667, 0.3333, 0.5169], ["N", 0.3333, 0.6667, 0.5169], ["N", 0.3333, 0.1667, 0.5169], ["N", 0.5, 0.5, 0.5169], ["N", 0.6667, 0.8333, 0.5169], ["N", 0.5, 0.0, 0.5169], ["N", 0.6667, 0.3333, 0.5169], ["N", 0.8333, 0.6667, 0.5169], ["N", 0.8333, 0.1667, 0.5169], ["Ga", 0.0, 0.5, 0.4762], ["Ga", 0.1667, 0.8333, 0.4762], ["Ga", 0.0, 0.0, 0.4762], ["Ga", 0.1667, 0.3333, 0.4762], ["Ga", 0.3333, 0.6667, 0.4762], ["Ga", 0.3333, 0.1667, 0.4762], ["Ga", 0.5, 0.5, 0.4762], ["Ga", 0.6667, 0.8333, 0.4762], ["Ga", 0.5, 0.0, 0.4762], ["Ga", 0.6667, 0.3333, 0.4762], ["Ga", 0.8333, 0.6667, 0.4762], ["Ga", 0.8333, 0.1667, 0.4762], ["N", 0.1667, 0.6667, 0.4628], ["N", 0.3333, 1.0, 0.4628], ["N", 0.1667, 0.1667, 0.4628], ["N", 0.3333, 0.5, 0.4628], ["N", 0.5, 0.8333, 0.4628], ["N", 0.5, 0.3333, 0.4628], ["N", 0.6667, 0.6667, 0.4628], ["N", 0.8333, 1.0, 0.4628], ["N", 0.6667, 0.1667, 0.4628], ["N", 0.8333, 0.5, 0.4628], ["N", 0.0, 0.8333, 0.4628], ["N", 1.0, 0.3333, 0.4628], ["Ga", 0.1667, 0.6667, 0.4221], ["Ga", 0.3333, 1.0, 0.4221], ["Ga", 0.1667, 0.1667, 0.4221], ["Ga", 0.3333, 0.5, 0.4221], ["Ga", 0.5, 0.8333, 0.4221], ["Ga", 0.5, 0.3333, 0.4221], ["Ga", 0.6667, 0.6667, 0.4221], ["Ga", 0.8333, 1.0, 0.4221], ["Ga", 0.6667, 0.1667, 0.4221], ["Ga", 0.8333, 0.5, 0.4221], ["Ga", 0.0, 0.8333, 0.4221], ["Ga", 1.0, 0.3333, 0.4221], ["N", 0.0, 0.5, 0.4087], ["N", 0.1667, 0.8333, 0.4087], ["N", 0.0, 0.0, 0.4087], ["N", 0.1667, 0.3333, 0.4087], ["N", 0.3333, 0.6667, 0.4087], ["N", 0.3333, 0.1667, 0.4087], ["N", 0.5, 0.5, 0.4087], ["N", 0.6667, 0.8333, 0.4087], ["N", 0.5, 0.0, 0.4087], ["N", 0.6667, 0.3333, 0.4087], ["N", 0.8333, 0.6667, 0.4087], ["N", 0.8333, 0.1667, 0.4087], ["Ga", 0.0, 0.5, 0.368], ["Ga", 0.1667, 0.8333, 0.368], ["Ga", 0.0, 0.0, 0.368], ["Ga", 0.1667, 0.3333, 0.368], ["Ga", 0.3333, 0.6667, 0.368], ["Ga", 0.3333, 0.1667, 0.368], ["Ga", 0.5, 0.5, 0.368], ["Ga", 0.6667, 0.8333, 0.368], ["Ga", 0.5, 0.0, 0.368], ["Ga", 0.6667, 0.3333, 0.368], ["Ga", 0.8333, 0.6667, 0.368], ["Ga", 0.8333, 0.1667, 0.368], ["N", 0.1667, 0.6667, 0.3546], ["N", 0.3333, 1.0, 0.3546], ["N", 0.1667, 0.1667, 0.3546], ["N", 0.3333, 0.5, 0.3546], ["N", 0.5, 0.8333, 0.3546], ["N", 0.5, 0.3333, 0.3546], ["N", 0.6667, 0.6667, 0.3546], ["N", 0.8333, 1.0, 0.3546], ["N", 0.6667, 0.1667, 0.3546], ["N", 0.8333, 0.5, 0.3546], ["N", 0.0, 0.8333, 0.3546], ["N", 1.0, 0.3333, 0.3546], ["H", 0.3333, 1.0, 0.3334], ["H", 0.1667, 0.1667, 0.3334], ["H", 0.3333, 0.5, 0.3334], ["H", 0.5, 0.8333, 0.3334], ["H", 0.6667, 0.6667, 0.3334], ["H", 0.6667, 0.1667, 0.3334], ["H", 0.8333, 0.5, 0.3334], ["H", 0.0, 0.8333, 0.3334], ["H", 1.0, 0.3333, 0.3334], ["Ga", 0.0027, 0.5052, 0.0029], ["Ga", 0.1662, 0.8337, 0.0036], ["Ga", 0.9905, 0.9908, 0.9995], ["Ga", 0.1719, 0.3397, 0.9998], ["Ga", 0.3381, 0.6728, 0.0013], ["Ga", 0.3266, 0.1613, 0.9995], ["Ga", 0.4989, 0.5008, 0.9996], ["Ga", 0.6673, 0.8341, 0.0033], ["Ga", 0.5051, 0.0062, 0.0002], ["Ga", 0.6596, 0.3305, 0.9971], ["Ga", 0.8271, 0.6595, 0.0006], ["Ga", 0.837, 0.1743, 0.0025], ["N", 0.1702, 0.6698, 0.0151], ["N", 0.335, 0.0017, 0.0138], ["N", 0.1602, 0.164, 0.0108], ["N", 0.3354, 0.5029, 0.0135], ["N", 0.5027, 0.8391, 0.0145], ["N", 0.4933, 0.3306, 0.0121], ["N", 0.6634, 0.6646, 0.0144], ["N", 0.8349, 0.0045, 0.0135], ["N", 0.6692, 0.1724, 0.014], ["N", 0.8288, 0.4945, 0.0127], ["N", 0.9948, 0.8286, 0.014], ["N", 0.0067, 0.3383, 0.0141], ["Ga", 0.1676, 0.667, 0.0553], ["Ga", 0.3346, 0.0009, 0.0546], ["Ga", 0.166, 0.1664, 0.0536], ["Ga", 0.3341, 0.5004, 0.0543], ["Ga", 0.5001, 0.8344, 0.0548], ["Ga", 0.4997, 0.3331, 0.0535], ["Ga", 0.6659, 0.6657, 0.0547], ["Ga", 0.8341, 0.0009, 0.0547], ["Ga", 0.6666, 0.1679, 0.0543], ["Ga", 0.8317, 0.4986, 0.054], ["Ga", 0.9987, 0.8324, 0.0547], ["Ga", 0.0015, 0.3341, 0.0548], ["N", 0.0, 0.5, 0.0674], ["N", 0.1667, 0.8333, 0.0674], ["N", 0.0, 0.0, 0.0674], ["N", 0.1667, 0.3333, 0.0674], ["N", 0.3333, 0.6667, 0.0674], ["N", 0.3333, 0.1667, 0.0674], ["N", 0.5, 0.5, 0.0674], ["N", 0.6667, 0.8333, 0.0674], ["N", 0.5, 0.0, 0.0674], ["N", 0.6667, 0.3333, 0.0674], ["N", 0.8333, 0.6667, 0.0674], ["N", 0.8333, 0.1667, 0.0674], ["Ga", 0.0, 0.5, 0.1082], ["Ga", 0.1667, 0.8333, 0.1082], ["Ga", 0.0, 0.0, 0.1082], ["Ga", 0.1667, 0.3333, 0.1082], ["Ga", 0.3333, 0.6667, 0.1082], ["Ga", 0.3333, 0.1667, 0.1082], ["Ga", 0.5, 0.5, 0.1082], ["Ga", 0.6667, 0.8333, 0.1082], ["Ga", 0.5, 0.0, 0.1082], ["Ga", 0.6667, 0.3333, 0.1082], ["Ga", 0.8333, 0.6667, 0.1082], ["Ga", 0.8333, 0.1667, 0.1082], ["N", 0.1667, 0.6667, 0.1215], ["N", 0.3333, 1.0, 0.1215], ["N", 0.1667, 0.1667, 0.1215], ["N", 0.3333, 0.5, 0.1215], ["N", 0.5, 0.8333, 0.1215], ["N", 0.5, 0.3333, 0.1215], ["N", 0.6667, 0.6667, 0.1215], ["N", 0.8333, 1.0, 0.1215], ["N", 0.6667, 0.1667, 0.1215], ["N", 0.8333, 0.5, 0.1215], ["N", 0.0, 0.8333, 0.1215], ["N", 1.0, 0.3333, 0.1215], ["Ga", 0.1667, 0.6667, 0.1623], ["Ga", 0.3333, 1.0, 0.1623], ["Ga", 0.1667, 0.1667, 0.1623], ["Ga", 0.3333, 0.5, 0.1623], ["Ga", 0.5, 0.8333, 0.1623], ["Ga", 0.5, 0.3333, 0.1623], ["Ga", 0.6667, 0.6667, 0.1623], ["Ga", 0.8333, 1.0, 0.1623], ["Ga", 0.6667, 0.1667, 0.1623], ["Ga", 0.8333, 0.5, 0.1623], ["Ga", 0.0, 0.8333, 0.1623], ["Ga", 1.0, 0.3333, 0.1623], ["N", 0.0, 0.5, 0.1756], ["N", 0.1667, 0.8333, 0.1756], ["N", 0.0, 0.0, 0.1756], ["N", 0.1667, 0.3333, 0.1756], ["N", 0.3333, 0.6667, 0.1756], ["N", 0.3333, 0.1667, 0.1756], ["N", 0.5, 0.5, 0.1756], ["N", 0.6667, 0.8333, 0.1756], ["N", 0.5, 0.0, 0.1756], ["N", 0.6667, 0.3333, 0.1756], ["N", 0.8333, 0.6667, 0.1756], ["N", 0.8333, 0.1667, 0.1756], ["Ga", 0.0, 0.5, 0.2164], ["Ga", 0.1667, 0.8333, 0.2164], ["Ga", 0.0, 0.0, 0.2164], ["Ga", 0.1667, 0.3333, 0.2164], ["Ga", 0.3333, 0.6667, 0.2164], ["Ga", 0.3333, 0.1667, 0.2164], ["Ga", 0.5, 0.5, 0.2164], ["Ga", 0.6667, 0.8333, 0.2164], ["Ga", 0.5, 0.0, 0.2164], ["Ga", 0.6667, 0.3333, 0.2164], ["Ga", 0.8333, 0.6667, 0.2164], ["Ga", 0.8333, 0.1667, 0.2164], ["N", 0.1667, 0.6667, 0.2297], ["N", 0.3333, 1.0, 0.2297], ["N", 0.1667, 0.1667, 0.2297], ["N", 0.3333, 0.5, 0.2297], ["N", 0.5, 0.8333, 0.2297], ["N", 0.5, 0.3333, 0.2297], ["N", 0.6667, 0.6667, 0.2297], ["N", 0.8333, 1.0, 0.2297], ["N", 0.6667, 0.1667, 0.2297], ["N", 0.8333, 0.5, 0.2297], ["N", 0.0, 0.8333, 0.2297], ["N", 1.0, 0.3333, 0.2297], ["H", 0.3333, 1.0, 0.2509], ["H", 0.1667, 0.1667, 0.2509], ["H", 0.3333, 0.5, 0.2509], ["H", 0.5, 0.8333, 0.2509], ["H", 0.6667, 0.6667, 0.2509], ["H", 0.6667, 0.1667, 0.2509], ["H", 0.8333, 0.5, 0.2509], ["H", 0.0, 0.8333, 0.2509], ["H", 1.0, 0.3333, 0.2509], ["Al", 0.9703, 0.4769, 0.8877], ["N", 0.6908, 0.6826, 0.9161], ["O", 0.1836, 0.3817, 0.9597], ["O", 0.4733, 0.3374, 0.7101], ["Al", 0.052, 0.6352, 0.7416], ["Al", 0.1791, 0.6857, 0.6369], ["O", 0.4797, 0.4913, 0.9595], ["O", 0.4755, 0.2042, 0.7599], ["Al", 0.3715, 0.1824, 0.6881], ["O", 0.775, 0.6355, 0.9632], ["Al", 0.8116, 0.0175, 0.7364], ["O", 0.6713, 0.8384, 0.9644], ["Al", 0.455, 0.1345, 0.9458], ["O", 0.3182, 0.2378, 0.8814], ["O", 0.6072, 0.5242, 0.7605], ["O", 0.9869, 0.3719, 0.9155], ["Mg", 0.6566, 0.2759, 0.7784], ["O", 0.9836, 0.4939, 0.7187], ["O", 0.6961, 0.1429, 0.6723], ["N", 0.9095, 0.5942, 0.8988], ["Al", 0.666, 0.7046, 0.6437], ["Al", 0.1275, 0.9499, 0.9476], ["Al", 0.0624, 0.114, 0.8218], ["Al", 0.8829, 0.2016, 0.8974], ["Al", 0.4827, 0.5396, 0.7841], ["Mg", 0.1247, 0.1063, 0.8906], ["Mg", 0.3281, 0.3028, 0.8421], ["N", 0.1374, 0.5505, 0.8647], ["O", 0.1077, 0.9256, 0.9123], ["O", 0.9145, 0.5792, 0.7651], ["O", 0.1802, 0.3435, 0.6245], ["O", 0.7142, 0.1448, 0.9126], ["O", 0.8532, 0.3153, 0.7683], ["N", 0.5647, 0.2799, 0.8526], ["O", 0.3409, 0.7204, 0.6213], ["Al", 0.8644, 0.1802, 0.6835], ["O", 0.1084, 0.8057, 0.8607], ["O", 0.6937, 0.7157, 0.8029], ["Al", 0.0247, 0.9008, 0.746], ["O", 0.2625, 0.2207, 0.6651], ["Al", 0.1658, 0.7072, 0.8395], ["O", 0.1973, 0.66, 0.758], ["N", 0.3385, 0.0185, 0.7065], ["N", 0.0252, 0.156, 0.7871], ["N", 0.7584, 0.9927, 0.7744], ["Mg", 0.936, 0.7506, 0.8368], ["Al", 0.2761, 0.6545, 0.891], ["N", 0.5324, 0.0231, 0.9603], ["N", 0.7314, 0.609, 0.8536], ["Al", 0.5787, 0.7876, 0.6979], ["Mg", 0.5337, 0.0049, 0.6964], ["Al", 0.0719, 0.7638, 0.8959], ["O", 0.9338, 0.9344, 0.826], ["O", 0.7655, 0.4821, 0.6734], ["N", 0.4744, 0.8261, 0.6732], ["O", 0.9063, 0.8036, 0.7739], ["O", 0.0495, 0.5122, 0.6225], ["Al", 0.5057, 0.8645, 0.637], ["O", 0.4624, 0.1115, 0.9093], ["Mg", 0.9661, 0.5166, 0.6799], ["Al", 0.3566, 0.0353, 0.7463], ["N", 0.5222, 0.5036, 0.6324], ["Al", 0.5872, 0.9762, 0.7816], ["N", 0.6226, 0.308, 0.9572], ["N", 0.5162, 0.025, 0.6241], ["O", 0.0773, 0.7937, 0.7264], ["Al", 0.4687, 0.8441, 0.8513], ["O", 0.6959, 0.3072, 0.7234], ["Al", 0.62, 0.1641, 0.8389], ["Al", 0.35, 0.5301, 0.9457], ["Al", 0.7019, 0.1901, 0.947], ["O", 0.3814, 0.8352, 0.8837], ["O", 0.2916, 0.1048, 0.9598], ["Al", 0.3315, 0.4073, 0.6492], ["O", 0.3009, 0.513, 0.6703], ["N", 0.9229, 0.9508, 0.7256], ["O", 0.9658, 0.3617, 0.8134], ["Al", 0.8833, 0.8917, 0.6901], ["Al", 0.1679, 0.8544, 0.6929], ["N", 0.5446, 0.7363, 0.8602], ["Al", 0.8604, 0.3347, 0.7323], ["Al", 0.9198, 0.4861, 0.7969], ["N", 0.0014, 0.9911, 0.6231], ["O", 0.4531, 0.6763, 0.7775], ["O", 0.5257, 0.2376, 0.6683], ["O", 0.8818, 0.1844, 0.6204], ["Al", 0.7783, 0.6108, 0.778], ["O", 0.1257, 0.7976, 0.6209], ["N", 0.705, 0.7495, 0.6805], ["O", 0.0439, 0.5266, 0.9646], ["Al", 0.8336, 0.893, 0.793], ["Al", 0.1846, 0.687, 0.951], ["Al", 0.5265, 0.8547, 0.9507], ["O", 0.5898, 0.0276, 0.8616], ["O", 0.8903, 0.307, 0.8682], ["Al", 0.5648, 0.7218, 0.8976], ["Al", 0.7437, 0.5828, 0.8904], ["Al", 0.8464, 0.0137, 0.6341], ["O", 0.6516, 0.942, 0.718], ["O", 0.8609, 0.2293, 0.9642], ["Al", 0.8783, 0.1962, 0.7896], ["N", 0.3531, 0.6917, 0.9614], ["O", 0.5729, 0.8713, 0.9157], ["Al", 0.6154, 0.6613, 0.8367], ["Al", 0.3167, 0.6647, 0.685], ["O", 0.9654, 0.9295, 0.961], ["O", 0.8768, 0.1924, 0.7206], ["N", 0.8156, 0.6717, 0.6272], ["O", 0.2382, 0.1596, 0.8139], ["Al", 0.0244, 0.347, 0.6351], ["N", 0.7372, 0.4545, 0.8019], ["Al", 0.6462, 0.4444, 0.8331], ["O", 0.1973, 0.0392, 0.7581], ["N", 0.6578, 0.1269, 0.8049], ["O", 0.1749, 0.6949, 0.9154], ["Al", 0.5388, 0.9998, 0.8975], ["O", 0.9719, 0.3475, 0.6688], ["N", 0.6698, 0.8568, 0.6247], ["O", 0.4075, 0.6868, 0.7186], ["N", 0.0502, 0.9, 0.6724], ["O", 0.488, 0.4826, 0.8214], ["O", 0.9619, 0.1062, 0.9022], ["N", 0.1658, 0.6963, 0.6752], ["O", 0.4397, 0.9273, 0.7589], ["Al", 0.4795, 0.3562, 0.7468], ["Al", 0.9918, 0.8244, 0.6366], ["O", 0.1573, 0.8213, 0.9643], ["Al", 0.7871, 0.7899, 0.9462], ["O", 0.1092, 0.2523, 0.847], ["Al", 0.0452, 0.3716, 0.8457], ["Al", 0.6133, 0.1797, 0.6444], ["Al", 0.4844, 0.2596, 0.8868], ["Al", 0.6315, 0.4919, 0.941], ["Al", 0.0875, 0.0762, 0.6579], ["Al", 0.0206, 0.3688, 0.9499], ["Al", 0.3699, 0.7241, 0.7528], ["Al", 0.6372, 0.3578, 0.6953], ["O", 0.598, 0.4164, 0.9065], ["O", 0.0179, 0.6387, 0.8181], ["O", 0.3379, 0.7999, 0.8274], ["N", 0.9185, 0.0614, 0.6697], ["O", 0.6879, 0.3394, 0.6231], ["O", 0.3753, 0.5888, 0.9104], ["Al", 0.2059, 0.1881, 0.7784], ["O", 0.3471, 0.3601, 0.7678], ["Al", 0.6968, 0.4882, 0.6402]]}, "structure_after_r2scan": {"lattice_angstrom": [[9.567, 5.524, 0.0], [-9.567, 5.524, 0.0], [0.0, 0.0, 48.016]], "sites_fractional": [["Ga", 0.0058, 0.5036, 0.5835], ["Ga", 0.1615, 0.8301, 0.5828], ["Ga", 0.0025, 0.9991, 0.5845], ["Ga", 0.173, 0.3367, 0.5842], ["Ga", 0.3373, 0.6745, 0.5833], ["Ga", 0.336, 0.1667, 0.5779], ["Ga", 0.5044, 0.503, 0.5902], ["Ga", 0.6666, 0.8363, 0.5847], ["Ga", 0.5045, 0.0058, 0.5859], ["Ga", 0.6727, 0.3322, 0.5844], ["Ga", 0.8286, 0.6671, 0.5866], ["Ga", 0.8384, 0.1684, 0.5821], ["N", 0.1687, 0.6684, 0.5696], ["N", 0.3314, 0.9977, 0.5709], ["N", 0.1697, 0.1693, 0.5707], ["N", 0.3402, 0.5044, 0.5729], ["N", 0.5027, 0.8391, 0.5701], ["N", 0.5042, 0.3363, 0.5725], ["N", 0.663, 0.665, 0.5718], ["N", 0.8364, 0.0006, 0.5701], ["N", 0.672, 0.1698, 0.5702], ["N", 0.8368, 0.5028, 0.572], ["N", 0.9961, 0.8303, 0.5703], ["N", 0.0069, 0.3373, 0.5704], ["Ga", 0.167, 0.6666, 0.5297], ["Ga", 0.3333, 0.9978, 0.5298], ["Ga", 0.165, 0.1666, 0.5297], ["Ga", 0.3357, 0.5013, 0.5314], ["Ga", 0.5011, 0.8344, 0.5303], ["Ga", 0.5026, 0.3367, 0.5305], ["Ga", 0.666, 0.6664, 0.5314], ["Ga", 0.833, 0.9991, 0.5302], ["Ga", 0.6671, 0.1668, 0.5301], ["Ga", 0.8343, 0.5015, 0.531], ["Ga", 0.9983, 0.8321, 0.5303], ["Ga", 0.0009, 0.3341, 0.53], ["N", 0.0, 0.5, 0.5169], ["N", 0.1667, 0.8333, 0.5169], ["N", 0.0, 0.0, 0.5169], ["N", 0.1667, 0.3333, 0.5169], ["N", 0.3333, 0.6667, 0.5169], ["N", 0.3333, 0.1667, 0.5169], ["N", 0.5, 0.5, 0.5169], ["N", 0.6667, 0.8333, 0.5169], ["N", 0.5, 0.0, 0.5169], ["N", 0.6667, 0.3333, 0.5169], ["N", 0.8333, 0.6667, 0.5169], ["N", 0.8333, 0.1667, 0.5169], ["Ga", 0.0, 0.5, 0.4762], ["Ga", 0.1667, 0.8333, 0.4762], ["Ga", 0.0, 0.0, 0.4762], ["Ga", 0.1667, 0.3333, 0.4762], ["Ga", 0.3333, 0.6667, 0.4762], ["Ga", 0.3333, 0.1667, 0.4762], ["Ga", 0.5, 0.5, 0.4762], ["Ga", 0.6667, 0.8333, 0.4762], ["Ga", 0.5, 0.0, 0.4762], ["Ga", 0.6667, 0.3333, 0.4762], ["Ga", 0.8333, 0.6667, 0.4762], ["Ga", 0.8333, 0.1667, 0.4762], ["N", 0.1667, 0.6667, 0.4628], ["N", 0.3333, 1.0, 0.4628], ["N", 0.1667, 0.1667, 0.4628], ["N", 0.3333, 0.5, 0.4628], ["N", 0.5, 0.8333, 0.4628], ["N", 0.5, 0.3333, 0.4628], ["N", 0.6667, 0.6667, 0.4628], ["N", 0.8333, 1.0, 0.4628], ["N", 0.6667, 0.1667, 0.4628], ["N", 0.8333, 0.5, 0.4628], ["N", 0.0, 0.8333, 0.4628], ["N", 1.0, 0.3333, 0.4628], ["Ga", 0.1667, 0.6667, 0.4221], ["Ga", 0.3333, 1.0, 0.4221], ["Ga", 0.1667, 0.1667, 0.4221], ["Ga", 0.3333, 0.5, 0.4221], ["Ga", 0.5, 0.8333, 0.4221], ["Ga", 0.5, 0.3333, 0.4221], ["Ga", 0.6667, 0.6667, 0.4221], ["Ga", 0.8333, 1.0, 0.4221], ["Ga", 0.6667, 0.1667, 0.4221], ["Ga", 0.8333, 0.5, 0.4221], ["Ga", 0.0, 0.8333, 0.4221], ["Ga", 1.0, 0.3333, 0.4221], ["N", 0.0, 0.5, 0.4087], ["N", 0.1667, 0.8333, 0.4087], ["N", 0.0, 0.0, 0.4087], ["N", 0.1667, 0.3333, 0.4087], ["N", 0.3333, 0.6667, 0.4087], ["N", 0.3333, 0.1667, 0.4087], ["N", 0.5, 0.5, 0.4087], ["N", 0.6667, 0.8333, 0.4087], ["N", 0.5, 0.0, 0.4087], ["N", 0.6667, 0.3333, 0.4087], ["N", 0.8333, 0.6667, 0.4087], ["N", 0.8333, 0.1667, 0.4087], ["Ga", 0.0, 0.5, 0.368], ["Ga", 0.1667, 0.8333, 0.368], ["Ga", 0.0, 0.0, 0.368], ["Ga", 0.1667, 0.3333, 0.368], ["Ga", 0.3333, 0.6667, 0.368], ["Ga", 0.3333, 0.1667, 0.368], ["Ga", 0.5, 0.5, 0.368], ["Ga", 0.6667, 0.8333, 0.368], ["Ga", 0.5, 0.0, 0.368], ["Ga", 0.6667, 0.3333, 0.368], ["Ga", 0.8333, 0.6667, 0.368], ["Ga", 0.8333, 0.1667, 0.368], ["N", 0.1667, 0.6667, 0.3546], ["N", 0.3333, 1.0, 0.3546], ["N", 0.1667, 0.1667, 0.3546], ["N", 0.3333, 0.5, 0.3546], ["N", 0.5, 0.8333, 0.3546], ["N", 0.5, 0.3333, 0.3546], ["N", 0.6667, 0.6667, 0.3546], ["N", 0.8333, 1.0, 0.3546], ["N", 0.6667, 0.1667, 0.3546], ["N", 0.8333, 0.5, 0.3546], ["N", 0.0, 0.8333, 0.3546], ["N", 1.0, 0.3333, 0.3546], ["H", 0.3333, 1.0, 0.3334], ["H", 0.1667, 0.1667, 0.3334], ["H", 0.3333, 0.5, 0.3334], ["H", 0.5, 0.8333, 0.3334], ["H", 0.6667, 0.6667, 0.3334], ["H", 0.6667, 0.1667, 0.3334], ["H", 0.8333, 0.5, 0.3334], ["H", 0.0, 0.8333, 0.3334], ["H", 1.0, 0.3333, 0.3334], ["Ga", 0.0005, 0.5025, 0.0027], ["Ga", 0.1646, 0.8311, 0.0029], ["Ga", 0.989, 0.9881, 0.9986], ["Ga", 0.1696, 0.3371, 0.9997], ["Ga", 0.3359, 0.6702, 0.0009], ["Ga", 0.3242, 0.1586, 0.9987], ["Ga", 0.4977, 0.4982, 0.9992], ["Ga", 0.6657, 0.8312, 0.0026], ["Ga", 0.5024, 0.0037, 0.9998], ["Ga", 0.6567, 0.3275, 0.9964], ["Ga", 0.8257, 0.6576, 1.0], ["Ga", 0.834, 0.1711, 0.0024], ["N", 0.1683, 0.6675, 0.0151], ["N", 0.3327, 0.9997, 0.0137], ["N", 0.1586, 0.1616, 0.0107], ["N", 0.334, 0.5005, 0.0134], ["N", 0.5014, 0.8369, 0.0143], ["N", 0.4912, 0.3282, 0.0121], ["N", 0.6621, 0.6624, 0.0143], ["N", 0.8335, 0.0018, 0.0132], ["N", 0.6667, 0.1698, 0.014], ["N", 0.8268, 0.4923, 0.0126], ["N", 0.9937, 0.8267, 0.0138], ["N", 0.0044, 0.3355, 0.0141], ["Ga", 0.1674, 0.667, 0.0551], ["Ga", 0.3342, 0.0006, 0.0542], ["Ga", 0.1657, 0.1659, 0.0532], ["Ga", 0.334, 0.5002, 0.0541], ["Ga", 0.5, 0.8344, 0.0545], ["Ga", 0.4992, 0.3327, 0.0532], ["Ga", 0.6657, 0.6654, 0.0545], ["Ga", 0.8339, 0.0005, 0.0543], ["Ga", 0.6661, 0.1677, 0.0541], ["Ga", 0.8313, 0.4983, 0.0537], ["Ga", 0.9985, 0.8321, 0.0543], ["Ga", 0.0012, 0.3338, 0.0546], ["N", 0.0, 0.5, 0.0674], ["N", 0.1667, 0.8333, 0.0674], ["N", 0.0, 0.0, 0.0674], ["N", 0.1667, 0.3333, 0.0674], ["N", 0.3333, 0.6667, 0.0674], ["N", 0.3333, 0.1667, 0.0674], ["N", 0.5, 0.5, 0.0674], ["N", 0.6667, 0.8333, 0.0674], ["N", 0.5, 0.0, 0.0674], ["N", 0.6667, 0.3333, 0.0674], ["N", 0.8333, 0.6667, 0.0674], ["N", 0.8333, 0.1667, 0.0674], ["Ga", 0.0, 0.5, 0.1082], ["Ga", 0.1667, 0.8333, 0.1082], ["Ga", 0.0, 0.0, 0.1082], ["Ga", 0.1667, 0.3333, 0.1082], ["Ga", 0.3333, 0.6667, 0.1082], ["Ga", 0.3333, 0.1667, 0.1082], ["Ga", 0.5, 0.5, 0.1082], ["Ga", 0.6667, 0.8333, 0.1082], ["Ga", 0.5, 0.0, 0.1082], ["Ga", 0.6667, 0.3333, 0.1082], ["Ga", 0.8333, 0.6667, 0.1082], ["Ga", 0.8333, 0.1667, 0.1082], ["N", 0.1667, 0.6667, 0.1215], ["N", 0.3333, 1.0, 0.1215], ["N", 0.1667, 0.1667, 0.1215], ["N", 0.3333, 0.5, 0.1215], ["N", 0.5, 0.8333, 0.1215], ["N", 0.5, 0.3333, 0.1215], ["N", 0.6667, 0.6667, 0.1215], ["N", 0.8333, 1.0, 0.1215], ["N", 0.6667, 0.1667, 0.1215], ["N", 0.8333, 0.5, 0.1215], ["N", 0.0, 0.8333, 0.1215], ["N", 1.0, 0.3333, 0.1215], ["Ga", 0.1667, 0.6667, 0.1623], ["Ga", 0.3333, 1.0, 0.1623], ["Ga", 0.1667, 0.1667, 0.1623], ["Ga", 0.3333, 0.5, 0.1623], ["Ga", 0.5, 0.8333, 0.1623], ["Ga", 0.5, 0.3333, 0.1623], ["Ga", 0.6667, 0.6667, 0.1623], ["Ga", 0.8333, 1.0, 0.1623], ["Ga", 0.6667, 0.1667, 0.1623], ["Ga", 0.8333, 0.5, 0.1623], ["Ga", 0.0, 0.8333, 0.1623], ["Ga", 1.0, 0.3333, 0.1623], ["N", 0.0, 0.5, 0.1756], ["N", 0.1667, 0.8333, 0.1756], ["N", 0.0, 0.0, 0.1756], ["N", 0.1667, 0.3333, 0.1756], ["N", 0.3333, 0.6667, 0.1756], ["N", 0.3333, 0.1667, 0.1756], ["N", 0.5, 0.5, 0.1756], ["N", 0.6667, 0.8333, 0.1756], ["N", 0.5, 0.0, 0.1756], ["N", 0.6667, 0.3333, 0.1756], ["N", 0.8333, 0.6667, 0.1756], ["N", 0.8333, 0.1667, 0.1756], ["Ga", 0.0, 0.5, 0.2164], ["Ga", 0.1667, 0.8333, 0.2164], ["Ga", 0.0, 0.0, 0.2164], ["Ga", 0.1667, 0.3333, 0.2164], ["Ga", 0.3333, 0.6667, 0.2164], ["Ga", 0.3333, 0.1667, 0.2164], ["Ga", 0.5, 0.5, 0.2164], ["Ga", 0.6667, 0.8333, 0.2164], ["Ga", 0.5, 0.0, 0.2164], ["Ga", 0.6667, 0.3333, 0.2164], ["Ga", 0.8333, 0.6667, 0.2164], ["Ga", 0.8333, 0.1667, 0.2164], ["N", 0.1667, 0.6667, 0.2297], ["N", 0.3333, 1.0, 0.2297], ["N", 0.1667, 0.1667, 0.2297], ["N", 0.3333, 0.5, 0.2297], ["N", 0.5, 0.8333, 0.2297], ["N", 0.5, 0.3333, 0.2297], ["N", 0.6667, 0.6667, 0.2297], ["N", 0.8333, 1.0, 0.2297], ["N", 0.6667, 0.1667, 0.2297], ["N", 0.8333, 0.5, 0.2297], ["N", 0.0, 0.8333, 0.2297], ["N", 1.0, 0.3333, 0.2297], ["H", 0.3333, 1.0, 0.2509], ["H", 0.1667, 0.1667, 0.2509], ["H", 0.3333, 0.5, 0.2509], ["H", 0.5, 0.8333, 0.2509], ["H", 0.6667, 0.6667, 0.2509], ["H", 0.6667, 0.1667, 0.2509], ["H", 0.8333, 0.5, 0.2509], ["H", 0.0, 0.8333, 0.2509], ["H", 1.0, 0.3333, 0.2509], ["Al", 0.9617, 0.461, 0.8876], ["N", 0.6859, 0.672, 0.9158], ["O", 0.1785, 0.3758, 0.9599], ["O", 0.4705, 0.3378, 0.7097], ["Al", 0.0491, 0.6178, 0.7407], ["Al", 0.1742, 0.6786, 0.6369], ["O", 0.4762, 0.4866, 0.9596], ["O", 0.4604, 0.1966, 0.7571], ["Al", 0.3668, 0.1788, 0.6883], ["O", 0.7716, 0.631, 0.9631], ["Al", 0.801, 0.0032, 0.7367], ["O", 0.6675, 0.832, 0.964], ["Al", 0.4493, 0.1298, 0.9451], ["O", 0.3113, 0.2358, 0.88], ["O", 0.5924, 0.5264, 0.7613], ["O", 0.9737, 0.3585, 0.9162], ["Mg", 0.6313, 0.2414, 0.7771], ["O", 0.9818, 0.4752, 0.7182], ["O", 0.6868, 0.1297, 0.6722], ["N", 0.8993, 0.5766, 0.8985], ["Al", 0.6591, 0.6977, 0.6432], ["Al", 0.1225, 0.9417, 0.9462], ["Al", 0.0611, 0.0912, 0.8222], ["Al", 0.8692, 0.1882, 0.8983], ["Al", 0.5301, 0.6058, 0.7869], ["Mg", 0.1127, 0.1332, 0.885], ["Mg", 0.3541, 0.2885, 0.8389], ["N", 0.1279, 0.5245, 0.8648], ["O", 0.0965, 0.9017, 0.912], ["O", 0.9096, 0.5551, 0.7635], ["O", 0.1764, 0.334, 0.6235], ["O", 0.7012, 0.1334, 0.9126], ["O", 0.8426, 0.2935, 0.769], ["N", 0.539, 0.2694, 0.8497], ["O", 0.3366, 0.7191, 0.6205], ["Al", 0.8555, 0.1695, 0.6838], ["O", 0.1006, 0.7777, 0.8598], ["O", 0.6799, 0.7359, 0.8054], ["Al", 0.0092, 0.8756, 0.7462], ["O", 0.2573, 0.2133, 0.6644], ["Al", 0.1526, 0.6749, 0.8391], ["O", 0.1924, 0.6385, 0.757], ["N", 0.327, 0.0108, 0.7049], ["N", 0.0094, 0.1099, 0.7869], ["N", 0.7485, 0.9891, 0.7744], ["Mg", 0.9345, 0.732, 0.8357], ["Al", 0.2671, 0.637, 0.8905], ["N", 0.527, 0.0181, 0.9601], ["N", 0.7303, 0.5977, 0.8524], ["Al", 0.5707, 0.775, 0.6972], ["Mg", 0.5233, 0.992, 0.6977], ["Al", 0.0624, 0.7454, 0.8952], ["O", 0.9364, 0.9123, 0.8264], ["O", 0.7612, 0.4752, 0.6738], ["N", 0.4663, 0.8157, 0.6728], ["O", 0.8835, 0.7752, 0.7737], ["O", 0.0492, 0.5045, 0.6218], ["Al", 0.5011, 0.8613, 0.6371], ["O", 0.4522, 0.1041, 0.9088], ["Mg", 0.9601, 0.5063, 0.6803], ["Al", 0.3452, 0.0241, 0.7448], ["N", 0.5166, 0.4964, 0.6317], ["Al", 0.5603, 0.9336, 0.7801], ["N", 0.6173, 0.3025, 0.9568], ["N", 0.5121, 0.0218, 0.6237], ["O", 0.0644, 0.7724, 0.7255], ["Al", 0.4574, 0.83, 0.8514], ["O", 0.6927, 0.2988, 0.7233], ["Al", 0.567, 0.1318, 0.8356], ["Al", 0.3455, 0.5236, 0.9459], ["Al", 0.696, 0.1849, 0.9466], ["O", 0.3698, 0.8194, 0.8842], ["O", 0.2857, 0.0983, 0.9595], ["Al", 0.3256, 0.3975, 0.6488], ["O", 0.2849, 0.5025, 0.6676], ["N", 0.9104, 0.9319, 0.7261], ["O", 0.9547, 0.3281, 0.8129], ["Al", 0.8743, 0.8802, 0.6901], ["Al", 0.1587, 0.845, 0.6927], ["N", 0.5415, 0.7309, 0.8617], ["Al", 0.8536, 0.321, 0.7329], ["Al", 0.9044, 0.4536, 0.796], ["N", 0.996, 0.9827, 0.623], ["O", 0.4766, 0.7266, 0.7757], ["O", 0.5219, 0.2359, 0.6682], ["O", 0.8813, 0.1783, 0.6199], ["Al", 0.7729, 0.5822, 0.7744], ["O", 0.1172, 0.7877, 0.6205], ["N", 0.6973, 0.7386, 0.6797], ["O", 0.0402, 0.52, 0.9647], ["Al", 0.8409, 0.8976, 0.7926], ["Al", 0.1793, 0.6795, 0.9504], ["Al", 0.5225, 0.8498, 0.9505], ["O", 0.5674, 0.0171, 0.8609], ["O", 0.8799, 0.2909, 0.8688], ["Al", 0.5581, 0.7129, 0.8984], ["Al", 0.7387, 0.5714, 0.8894], ["Al", 0.8421, 0.0071, 0.6344], ["O", 0.6444, 0.9271, 0.7174], ["O", 0.8542, 0.2228, 0.9645], ["Al", 0.8849, 0.1758, 0.7872], ["N", 0.3492, 0.6864, 0.9612], ["O", 0.5655, 0.8636, 0.9158], ["Al", 0.6176, 0.6609, 0.839], ["Al", 0.3082, 0.6533, 0.6841], ["O", 0.9624, 0.9237, 0.9608], ["O", 0.8686, 0.1784, 0.7207], ["N", 0.8082, 0.6634, 0.6267], ["O", 0.2369, 0.1492, 0.8128], ["Al", 0.0235, 0.34, 0.6356], ["N", 0.7234, 0.432, 0.7993], ["Al", 0.6415, 0.4376, 0.8309], ["O", 0.1815, 0.0065, 0.7585], ["N", 0.5801, 0.0752, 0.8024], ["O", 0.1637, 0.6731, 0.9149], ["Al", 0.5251, 0.988, 0.897], ["O", 0.9606, 0.336, 0.6682], ["N", 0.6647, 0.8517, 0.6242], ["O", 0.3997, 0.669, 0.717], ["N", 0.0407, 0.8893, 0.6723], ["O", 0.4938, 0.4918, 0.8194], ["O", 0.9519, 0.0979, 0.9051], ["N", 0.1586, 0.6874, 0.6747], ["O", 0.4259, 0.9147, 0.7529], ["Al", 0.4564, 0.3506, 0.7472], ["Al", 0.9842, 0.8151, 0.6369], ["O", 0.1556, 0.8158, 0.964], ["Al", 0.7847, 0.7844, 0.9453], ["O", 0.0799, 0.2135, 0.8489], ["Al", 0.0284, 0.3435, 0.8462], ["Al", 0.6072, 0.1736, 0.6452], ["Al", 0.4741, 0.2525, 0.8861], ["Al", 0.6284, 0.4899, 0.9397], ["Al", 0.081, 0.0664, 0.6584], ["Al", 0.0143, 0.361, 0.9501], ["Al", 0.3632, 0.7236, 0.7492], ["Al", 0.6318, 0.3532, 0.6962], ["O", 0.5896, 0.4072, 0.9058], ["O", 0.0053, 0.6043, 0.8174], ["O", 0.3244, 0.7652, 0.8277], ["N", 0.9131, 0.053, 0.6698], ["O", 0.683, 0.3336, 0.6231], ["O", 0.3692, 0.5772, 0.9107], ["Al", 0.1934, 0.16, 0.7767], ["O", 0.3019, 0.3212, 0.7614], ["Al", 0.6903, 0.4807, 0.6409]]}, "definitions": "The barrier for holes is the channel's valence edge less the insulator's, and that for electrons is the insulator's conduction edge less the channel's. By our own rule, the glass's valence edge passes over one filled level for every 20 anions, which in oxides usually puts it 0.2 to 0.7 eV under the highest, and with nitrogen can put it further. Its conduction edge passes over up to as many empty levels that are spread over fewer than ten atoms.", "run_times": ["r²SCAN and HSE06 on the channel's crystal (4 atoms): 11 s on 16 vCPUs (Intel Xeon).", "melt, quench and vibrations of the glass with PET-MAD, 6 runs (131 atoms): 2,316 to 3,597 s each on 4 vCPUs (AMD EPYC).", "r²SCAN relaxation of the glass in the DFT code, 6 runs (131 atoms): 83 to 249 s each on 16 vCPUs (AMD EPYC, Intel Xeon).", "levels of the glass in the DFT code, once with HSE06 and twice with dielectric-dependent PBE0, 6 runs (131 atoms): 194 to 344 s each on 16 vCPUs (AMD EPYC, Intel Xeon).", "melt and quench of the insulator on the channel with PET-MAD, 10 runs (314 atoms): 769 to 3,253 s each on 16 vCPUs (AMD EPYC, Intel Xeon).", "r²SCAN relaxation of the stack in the DFT code, 10 runs (404 atoms): 302 to 786 s each on 16 vCPUs (AMD EPYC, Intel Xeon)."]}